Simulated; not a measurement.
{"fragment": "SiH3OH", "formula": "SiH4O", "face": "CsCl-type RuSi(110)", "about": "Part of a network of reactions for the thermal atomic layer deposition of RuSi on itself. The slab was cut from the crystal at rev-vdW-DF2's lattice (a = 2.931 Å), and is 6.3 Å thick, with its lowest 50% of atoms held and Ru and Si outermost. In rev-vdW-DF2 it had the lowest surface energy of 8 endings of 5 low-index faces that aren't polar, each in its smallest cell, at chemical potentials midway between those of the film's equilibria with its two neighbouring solids. In rev-vdW-DF2's tests of this slab with Cl, CO and an adatom, a finer k-mesh than the energies' moved an energy of adsorption by up to 0.03 eV (1.5%), a wider cell (where the site was the same) by 0.02 eV (1.1%), and more held layers by 0.04 eV (2.2%), where the percentages are of those energies' mean size. The film is taken to be this form of the crystal, though it may grow in another, or be amorphous.", "method": "Plane-wave PAW DFT. rev-vdW-DF2 made the structures and vibrations, from starts that learned potentials proposed, and r²SCAN+rVV10, optB88-vdW and RPBE are single points on those structures. optB88-vdW is close kin to rev-vdW-DF2, so their agreement shows little, and RPBE has no dispersion, so it binds large fragments too weakly. A star marks what is adsorbed. Each fragment is alone in its cell on a clean face, where a film that grows is crowded and rough. Energies are electronic, with no zero-point energy unless they say so. The slab is Ru32Si32, with its lowest 32 atoms held, in a cell of 0.97 nm² by 22.5 Å, with a dipole correction. Its k-mesh is 2×2 shifted for structures and 3×3 for energies, which are extrapolated from a Gaussian smearing of 0.2 eV. Each energy had a search for lower electronic states. rev-vdW-DF2's also tested for a magnet, and the other methods have spin only where it found one. Free molecules and solids were relaxed in rev-vdW-DF2 too, in cells and meshes of their own, and each method has one cutoff for them and the slab. Atoms count as bonded within 1.22 times the sum of their covalent radii plus 0.1 Å, and hollows of different stacking aren't told apart. Wavenumbers are with the slab held still, so by the reduced mass the stretch of a bond to one of its atoms is too low, by up to about half where that atom is much the lighter.", "search": "The learned potential PET-MAD relaxed 40 starts, which were made by bringing the free molecule down onto the face, and as that could put its centre on the slab, 24 more that were docked. It then tried 16 changes to the lowest. Another learned potential relaxed 96 more starts. DFT relaxed 3 of the proposed structures.", "known_errors": ["Against 9 binding energies of H, O and small molecules on Ru, Rh and Ir, derived from measurements, the mean absolute error was 0.33 eV (29% of the mean size) in rev-vdW-DF2, 0.49 (43%) in r²SCAN+rVV10, 0.33 (29%) in optB88-vdW and 0.29 (25%) in RPBE. In rev-vdW-DF2, all of them were too strong. RPBE's error is mostly that of NH₃ and two alkanes, which it binds too weakly or not at all. In rev-vdW-DF2, 7 differences between them of over 0.2 eV (0.61 on average) were 25% off, and 100% had the right sign. So rev-vdW-DF2 missed our pass mark (0.2 eV and 25%, with differences under 50% off and 85% right in sign). Trends between faces are barely tested. No measured case had a halogen, a precursor or a large ligand, or was on Mo or a compound.", "A random 75 early fragments were searched again, about three times as hard and from another seed. In rev-vdW-DF2 that found a state over 0.1 eV lower (3% of a mean formation energy) in 6 of them, by at most 0.8 eV. The larger ones among them had had about 50 to 65 starts on PET-MAD, where later ones have 112."], "first_starts_that_became_something_else_on_PET-MAD": {"SiH2OH* + H*": 11}, "adsorption_energy_eV": {"reaction": "SiH3OH(g) → SiH3OH*", "rev-vdW-DF2": -1.76, "r²SCAN+rVV10": -1.99, "optB88-vdW": -1.56, "RPBE": -1.06, "range": "0.93 eV, 58% of their mean size (0.43 eV without RPBE)", "signs": "agree"}, "formation_energy_eV": {"reaction": "H2O(g) + SiH4(g) → SiH3OH* + H2(g)", "rev-vdW-DF2": -2.4, "r²SCAN+rVV10": -2.67, "optB88-vdW": -2.25, "RPBE": -1.56, "range": "1.11 eV, 50% of their mean size (0.42 eV without RPBE)", "signs": "agree"}, "desorption": {"about": "Whole, by detailed balance with an ideal gas, assuming that every collision sticks with no barrier, on 15 sites a nm². It may react sooner. The adsorbate's atoms vibrate harmonically on a rigid slab, with imaginary modes and those under 50 cm⁻¹ raised to that, which understates the entropy of what is loosely bound.", "°C": [200, 300, 400], "rev-vdW-DF2_zero_point_change_on_adsorbing_eV": -0.01, "free_energy_of_adsorption_at_10_Pa_eV": {"rev-vdW-DF2": [-0.5, -0.24, 0.01], "r²SCAN+rVV10": [-0.74, -0.48, -0.22], "optB88-vdW": [-0.3, -0.04, 0.21], "RPBE": [0.2, 0.46, 0.71]}, "log10_rate_constant_per_s": {"rev-vdW-DF2": [-1.3, 1.9, 4.1], "r²SCAN+rVV10": [-3.8, -0.2, 2.3], "optB88-vdW": [0.8, 3.6, 5.6], "RPBE": [6.2, 8.1, 9.3], "range": [10.0, 8.3, 7.0], "range_without_RPBE": [4.6, 3.8, 3.3]}}, "in_rev-vdW-DF2": {"bonded": "Si to 2 Ru; H to 1 Ru (×2)", "bonds_to_the_slab_Å": {"Si3–Ru(s)": [2.46, 2.46], "H4–Ru(s)": [1.67], "H5–Ru(s)": [1.67]}, "own_bonds_Å": {"O1–H2": 0.97, "O1–Si3": 1.65, "Si3–H4": 1.83, "Si3–H5": 1.84, "Si3–H6": 1.49}, "bader_charge_e": 0.13, "bader_charges_e": {"O1": -1.38, "H2": 0.56, "Si3": 2.18, "H4": -0.31, "H5": -0.3, "H6": -0.64}, "work_function_eV": {"clean": 5.14, "with_it": 5.2}, "d_band_centre_of_the_bonded_atoms_when_clean_eV": -1.33, "largest_move_of_a_slab_atom_Å": 0.18, "wavenumbers_cm-1": "74 103 213 216 298 303 380 392 657 789 812 828 845 904 1765 1776 2174 3659", "poses_and_their_eV_above_it_on_the_structures_mesh": [["Si to 2 Ru; H to 1 Ru (×2)", 0.0], ["Si to 2 Ru; H to 1 Ru (×2)", 0.07]], "structure_Å": "O1 0.00 0.00 3.08; H2 0.74 -0.53 2.72; Si3 -1.03 0.73 2.01; H4 -2.15 -0.68 1.67; H5 -0.08 2.26 1.67; H6 -1.99 1.41 2.92; Ru(s) -0.21 1.94 0.04; Ru(s) -1.90 -0.45 0.04"}, "run_times": ["a search for a fragment's poses with the learned potential PET-MAD (70 atoms): 214 s on 16 vCPUs (AMD EPYC).", "relaxations with a learned potential, and not DFT (70 atoms): 19 s on one shared H100.", "rev-vdW-DF2 relaxation of a slab, 4 runs (64 to 70 atoms): 22 to 78 s each on 16 vCPUs (AMD EPYC).", "rev-vdW-DF2 single point on a slab, with a search for lower electronic states, 3 runs (64 to 70 atoms): 13 to 449 s each on 16 vCPUs (AMD EPYC, Intel Xeon).", "r²SCAN+rVV10 single point on a slab, with a search for lower electronic states, 2 runs (64 to 70 atoms): 57 to 94 s each on 16 vCPUs (AMD EPYC).", "optB88-vdW single point on a slab, with a search for lower electronic states, 2 runs (64 to 70 atoms): 25 to 41 s each on 16 vCPUs (AMD EPYC).", "RPBE single point on a slab, with a search for lower electronic states, 2 runs (64 to 70 atoms): 15 to 24 s each on 16 vCPUs (AMD EPYC).", "rev-vdW-DF2 force constants of an adsorbate by finite differences in the DFT code (70 atoms): 499 s on 16 vCPUs (AMD EPYC)."]}